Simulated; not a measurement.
{"material": "perovskite SrTiO₃ with 7 Ba for Sr in 8 formula units, with its cations in a quasi-random order, stress-free", "wanted": "its permittivity, soft modes and gap, as a capacitor's dielectric", "series": ["perovskite SrTiO₃ with n times 1 Ba for Sr, with its cations in a quasi-random order, stress-free: the share changes", "perovskite SrTiO₃ with 7 M for Sr in 8 formula units, with its cations in a quasi-random order, stress-free: M changes"], "method": "Plane-wave PAW DFT in VASP 6.6.1 (a patched build, r10), at 0 K and without spin, in a neutral periodic cell, SrBa₇Ti₈O₂₄. It has a cutoff of 600 eV, mostly the GW potentials, a correction for Pulay stress, and 8 k-points, moved a quarter of a step off Γ. Its cations' order is the one in that cell whose pair correlations are nearest to a random alloy's. The learned potential PET-MAD searched for distortions from 34 shaken starts, and PBEsol relaxed its lowest 3 minima and went on from the lowest. Each functional relaxed the atoms and the lattice itself, and went on downhill wherever a vibration at Γ was unstable, alone or with a strain, whose stiffness was taken from the learned potential. So only distortions with this cell's period were tried. Force constants are by central differences: along all 117 directions in PBEsol, and along the soft and polar ones (10 in r²SCAN+rVV10 and 12 in the LDA) in the others, with PBEsol's between the rest. Optical permittivities and Born charges are by perturbation theory, which VASP doesn't have for meta-GGAs. So each permittivity that is labelled r²SCAN+rVV10 has that functional's structure and forces, but PBEsol's optical part and Born charges on that structure. For fields of 1 MV/cm, the atoms are relaxed at fixed strain under the field's forces on their zero-field Born charges, with the symmetry that the field leaves. Gaps are on a finer mesh through Γ. A hybrid's is for the r²SCAN+rVV10 structure, as PBEsol's gap there plus the hybrid's change from it on a coarse mesh. The dielectric-dependent hybrid is PBE0 with its share of exact exchange set to 1 over PBEsol's mean optical permittivity there.", "definitions": "Permittivities are relative and at fixed strain, for one domain with classical ions at 0 K, and have no part from moving walls, hopping defects or carriers. a, b and c are the conventional axes of the ideal perovskite structure, as this cell deforms them. Where it shears them, values along a, b and c are along the three perpendicular directions that lie nearest to them. A mean is a third of the trace. A numerical range is for every force constant being 0.1 eV/Å² stiffer or softer, and a permittivity is given as over a value where a direction that carries a dipole is too flat to resolve. The permittivity between two fields is the change in electric displacement over the change in field, each applied to the relaxed cell. An axis's soft mode is the lowest transverse vibration that gives at least a tenth of the ions' permittivity along it, or else the one that gives most. Where several give about a tenth, a slight change in the forces can change which that is. A negative frequency is an imaginary one. A polar distortion is one that allows a polarisation which the ions on their ideal sites wouldn't, and may be only a dopant's off-centring. Shifts are from the nearest ideal sites, less the anions' mean shift. Their polarisation has no part from the electrons, and includes that of the atoms that move around a dopant or vacancy, which isn't ferroelectricity. Space groups hold within 0.012 Å, and coordinations are Hoppe's effective ones. A cell's framework is the bonds of the cations on Ti's sites, up to 1.3 times each one's mean length. The cell counts as its phase while it keeps most of the ideal framework's bonds, gains few others, and keeps roughly its shape, so it may be tilted, distorted, or rebuilt around a dopant.", "known_errors": ["Against measurements, where the first method is judged by marks that were set beforehand. In these checks alone, a cell with any polar distortion counts as having a 1/ε of 0, since none of the measured crystals is ferroelectric.", "1/ε of titanates and KTaO₃ at room temperature, in r²SCAN+rVV10, PBEsol and the LDA: 5 values are off by a mean 46%, 61% and 32%, or with signs −43%, −61% and −12% (mark 20%). That misses. Scored again afterwards, with each polar cell's own permittivity: 5 values are off by a mean 36%, 42% and 32%, or with signs −33%, −41% and −12%.", "1/ε of rutile, titanates and BaZrO₃ under 50 K, in r²SCAN+rVV10, PBEsol and the LDA: 6 values are off by a mean 32%, 49% and 31%, or with signs −27%, −49% and −2.7% (mark 20%). That misses.", "1/ε between undoped oxides or their axes, in r²SCAN+rVV10, PBEsol and the LDA: 20 changes are off by 23%, 24% and 26% of their mean size (mark 50%); the sign is right in 20, 20 and 20 of 20 (mark 80%). That passes. Scored again afterwards, with each polar cell's own permittivity: 20 changes are off by 24%, 26% and 26% of their mean size; the sign is right in 20, 19 and 20 of 20.", "1/ε with doping or alloying, in rutile, perovskites and MgO, where Al in rutile has only a sign, in r²SCAN+rVV10, PBEsol and the LDA: 7 changes are off by 132%, 122% and 136% of their mean size (mark 50%); the sign is right in 8, 5 and 7 of 10 (mark 80%). That misses. Scored again afterwards, with each polar cell's own permittivity: 7 changes are off by 62%, 72% and 63% of their mean size; the sign is right in 8, 6 and 7 of 10.", "Whether a crystal, alloy or strained film is ferroelectric when cold, in r²SCAN+rVV10, PBEsol and the LDA: it's right in 17, 15 and 17 of 19 (mark 80%). That passes.", "SrTiO₃'s permittivity between ±1 MV/cm at room temperature, from a fit that is probably extrapolated, and which of two directions in rutile a field lowers more, in r²SCAN+rVV10, PBEsol and the LDA: 1 value is off by 39%, 54% and 17%, or with signs 39%, 54% and 17% (mark 30%); the sign is right in 1, 1 and 1 of 1 (mark 100%). That misses.", "Undoped oxides' soft modes at room temperature, in r²SCAN+rVV10, PBEsol and the LDA: 11 values are off by a mean 17%, 27% and 15%, or with signs −14%, −27% and −9% (mark 15%). That misses.", "Undoped oxides' lattice constants at room temperature, in r²SCAN+rVV10, PBEsol and the LDA: 12 values are off by a mean 0.2%, 0.3% and 1.2%, or with signs −0.2%, −0.3% and −1.2% (mark 0.5%). That passes.", "Undoped oxides' optical permittivity, which for the first method is PBEsol's on its structure, in r²SCAN+rVV10, PBEsol and the LDA: 7 values are off by a mean 15%, 16% and 15%, or with signs 15%, 16% and 15% (mark 10%). That misses.", "Undoped oxides' gaps, mostly optical ones, in HSE06, the dielectric-dependent hybrid, r²SCAN+rVV10, PBEsol and the LDA: 18 values are off by a mean 8%, 6%, 29%, 42% and 40%, or with signs −2.6%, 3.0%, −29%, −42% and −40% (mark 10%); 11 changes are off by 38%, 20%, 38%, 48% and 43% of their mean size (mark 50%); the sign is right in 10, 11, 10, 9 and 10 of 11 (mark 80%). That passes.", "Undoped SrTiO₃ is slightly ferroelectric here in r²SCAN+rVV10 and PBEsol, but not in the LDA, so a change that undoes this can raise its permittivity. The real crystal isn't polar even when cold, because of its ions' quantum motion, which is left out here.", "A ferroelectric cell's permittivity is that of one frozen domain. So a dopant or strain that makes it more polar can lower it here, and yet raise it at room temperature, by bringing the Curie point nearer. No such permittivity has a check against measurements.", "A finer k-mesh moved a soft mode's force constant by up to 0.1 eV/Å² in rutile, anatase and SrTiO₃, which is about 3% of a permittivity of 100, and 30% of one of 1,000. Equivalent axes can differ by as much. Four cases were repeated whole on finer meshes, which moved their gaps by under 1%.", "In the first 63 repeats in Quantum ESPRESSO, with other potentials, PBEsol's 1/ε differed by a median 3%. Soft crystals differed more: KTaO₃'s permittivity was about 330 here and 2,500 there, and BaO's 109 and 75.", "A doped cell is one arrangement, and not an average over them. So the arrangement, and the cell's shape, can decide the sign of a change, and of a trend with the share.", "The learned potential slightly favours polar forms. Of the first 135 cells that were searched again from another seed, two ended lower, by 1 and 4 meV per formula unit. "], "doubts": ["Some of these results are doubtful; see the notes after them."], "static_permittivity_along_a_b_c": {"r²SCAN+rVV10": [57.6, 57.6, 57.6], "PBEsol": [65.2, 65.2, 65.2], "LDA": [112, 112, 112]}, "mean_static_permittivity": {"r²SCAN+rVV10": 57.6, "PBEsol": 65.2, "LDA": 112}, "principal_static_permittivities": {"r²SCAN+rVV10": [33.9, 69.5, 69.5], "PBEsol": [39.4, 78.1, 78.1], "LDA": [66.4, 134, 134]}, "optical_permittivity_along_a_b_c": {"PBEsol on the r²SCAN+rVV10 structure": [5.98, 5.98, 5.98], "PBEsol": [6.04, 6.04, 6.04], "LDA": [6.31, 6.31, 6.31]}, "along c (the most polarisable axis in PBEsol)": {"static_permittivity's_numerical_range": {"r²SCAN+rVV10": [56.4, 59.0], "PBEsol": [63.5, 66.9], "LDA": [107, 117]}, "permittivity_between_fields_of_±1_MV_per_cm": {"r²SCAN+rVV10": 70.5, "PBEsol": 284, "LDA": 257}, "polarisation_gained_in_each_field_uC_per_cm2": {"r²SCAN+rVV10": [4.24, 8.06], "PBEsol": [4.7, 45.47], "LDA": [6.68, 38.69]}, "energy_stored_in_each_field_J_per_cm3": {"r²SCAN+rVV10": [2.01, 4.86], "PBEsol": [2.21, 4.78], "LDA": [3.0, 3.37]}}, "soft_mode_along_a_b_c_per_cm": {"r²SCAN+rVV10": [171, 171, 171], "PBEsol": [160, 160, 160], "LDA": [145, 145, 145]}, "its_share_of_the_ions'_permittivity": {"r²SCAN+rVV10": [0.13, 0.13, 0.13], "PBEsol": [0.27, 0.27, 0.27], "LDA": [0.53, 0.53, 0.53]}, "the_cell's_lowest_and_highest_optical_vibration_per_cm": {"PBEsol": [97, 775]}, "gap_eV": {"r²SCAN+rVV10": 2.69, "PBEsol": 2.27, "LDA": 2.08, "HSE06": 3.81, "dielectric-dependent hybrid": 3.8}, "dielectric-dependent_hybrid's_share_of_exact_exchange": 0.167, "space_group": {"r²SCAN+rVV10": "R3m, with a polar distortion", "PBEsol": "R3m, with a polar distortion", "LDA": "R3m, with a polar distortion"}, "a_b_c_A": {"r²SCAN+rVV10": [3.992, 3.992, 3.992], "PBEsol": [3.978, 3.978, 3.978], "LDA": [3.936, 3.936, 3.936]}, "angles_deg": {"r²SCAN+rVV10": [89.9, 90.1, 90.1], "PBEsol": [89.9, 90.1, 90.1], "LDA": [89.9, 90.1, 90.1]}, "volume_per_formula_unit_A3": {"r²SCAN+rVV10": 63.6, "PBEsol": 62.94, "LDA": 60.98}, "mean_polar_shift_of_Ti_along_a_b_c_A": {"r²SCAN+rVV10": [-0.1, 0.1, 0.1], "PBEsol": [-0.096, 0.096, 0.096], "LDA": [-0.07, 0.07, 0.07]}, "polarisation_of_the_ions'_shifts_by_formal_charges_uC_per_cm2": {"r²SCAN+rVV10": 22.3, "PBEsol": 21.9, "LDA": 16.5}, "mean_angle_at_the_anions_that_join_octahedra_deg": {"r²SCAN+rVV10": 172.6, "PBEsol": 172.7, "LDA": 174.5}, "what_explains_them_in_r²SCAN+rVV10": {"by_element": {"Ba": {"mean_bond_A": 2.824, "shortest_bond_A": 2.757, "coordination": 11.9, "largest_shift_A": 0.1, "mean_PBEsol_born_charge_along_a_b_c_e": [2.79, 2.79, 2.79]}, "Sr": {"mean_bond_A": 2.779, "shortest_bond_A": 2.69, "coordination": 11.7, "largest_shift_A": 0.13, "mean_PBEsol_born_charge_along_a_b_c_e": [2.61, 2.61, 2.61]}, "Ti": {"mean_bond_A": 1.954, "shortest_bond_A": 1.875, "coordination": 5.3, "largest_shift_A": 0.19, "mean_PBEsol_born_charge_along_a_b_c_e": [6.31, 6.31, 6.31]}, "O": {"largest_shift_A": 0.04, "mean_PBEsol_born_charge_along_a_b_c_e": [-3.03, -3.03, -3.03]}}, "framework's_bonds": {"ideal": 48, "lost": 0, "new": 0}, "valence_edge": {"over_the_mean_potential_at_the_oxygen_cores_eV": 122.06, "elements'_shares": {"O": 0.99}}, "conduction_edge": {"over_the_mean_potential_at_the_oxygen_cores_eV": 124.76, "elements'_shares": {"Ti": 0.89, "O": 0.09}}}, "changes": {"from": "perovskite SrTiO₃, stress-free", "1000 over the mean static permittivity": {"r²SCAN+rVV10": 15.9, "PBEsol": 12.2, "LDA": 7.5, "methods_agree_on_the_sign": "yes"}, "the permittivity between fields of ±1 MV/cm along the most polarisable axis": {"r²SCAN+rVV10": -168.5, "PBEsol": 17.0, "LDA": 62.0, "methods_agree_on_the_sign": "no"}, "the gap, in eV": {"r²SCAN+rVV10": 0.31, "PBEsol": 0.15, "LDA": 0.1, "HSE06": 0.32, "dielectric-dependent hybrid": 0.38, "methods_agree_on_the_sign": "yes"}}, "r²SCAN+rVV10_structure": {"cell_A": [[7.983, -0.01, -0.01], [-0.01, 7.983, 0.01], [-0.01, 0.01, 7.983]], "fractional_positions": {"Ba": "0.9974 0.0028 0.0028; 0.9973 0.0027 0.5027; 0.9973 0.5027 0.0027; 0.4970 0.0030 0.0030; 0.4972 0.0028 0.5026; 0.4972 0.5026 0.0028; 0.4973 0.5027 0.5027", "Sr": "0.9942 0.5058 0.5058", "Ti": "0.2400 0.2600 0.2600; 0.2400 0.2600 0.7567; 0.2400 0.7567 0.2600; 0.2403 0.7573 0.7573; 0.7433 0.2600 0.2600; 0.7427 0.2597 0.7573; 0.7427 0.7573 0.2597; 0.7424 0.7576 0.7576", "O": "0.2515 0.2485 0.9932; 0.0056 0.2493 0.2493; 0.2515 0.9932 0.2485; 0.2507 0.2493 0.4944; 0.0055 0.2502 0.7442; 0.2513 0.9933 0.7465; 0.2513 0.7465 0.9933; 0.0055 0.7442 0.2502; 0.2507 0.4944 0.2493; 0.2498 0.7442 0.4945; 0.0056 0.7436 0.7436; 0.2498 0.4945 0.7442; 0.7535 0.2487 0.9933; 0.5068 0.2485 0.2485; 0.7535 0.9933 0.2487; 0.7558 0.2502 0.4945; 0.5067 0.2487 0.7465; 0.7534 0.9935 0.7466; 0.7534 0.7466 0.9935; 0.5067 0.7465 0.2487; 0.7558 0.4945 0.2502; 0.7564 0.7436 0.4944; 0.5065 0.7466 0.7466; 0.7564 0.4944 0.7436"}}, "notes_on_the_results": {"doubts": ["In PBEsol and the LDA a field of 1 MV/cm seems to switch the cell to another polarisation or form, which may even lie slightly lower, so the permittivity between the fields includes that jump, and may not be reversible.", "In r²SCAN+rVV10 a field of 1 MV/cm polarises it over 50% more than its static permittivity would, so it's probably driven into or near another form, and may not come back.", "In r²SCAN+rVV10, PBEsol and the LDA the cell is polar, so its permittivity may be a frozen ferroelectric's, and far from that at room temperature."]}, "run_times": ["a search with the learned potential PET-MAD, 3 runs (20 to 40 atoms): 81 to 445 s each on 16 vCPUs (AMD EPYC).", "PBEsol relaxation in VASP, 4 runs (40 atoms): 260 to 829 s each on 32 vCPUs (AMD EPYC, Intel Xeon).", "PBEsol forces on displaced atoms in VASP, 3 runs (40 atoms): 1,691 to 3,368 s each on 32 vCPUs (AMD EPYC).", "r²SCAN+rVV10 relaxation in VASP (40 atoms): 1,500 s on 32 vCPUs (Intel Xeon).", "PBEsol permittivity and Born charges by perturbation theory in VASP, 2 runs (40 atoms): 2,349 to 2,445 s each on 32 vCPUs (AMD EPYC).", "r²SCAN+rVV10 forces on displaced atoms in VASP, 2 runs (40 atoms): 1,210 to 1,477 s each on 32 vCPUs (AMD EPYC, Intel Xeon).", "r²SCAN+rVV10 relaxation under constant forces in VASP, 3 runs (40 atoms): 1,317 to 1,835 s each on 32 vCPUs (AMD EPYC, Intel Xeon).", "r²SCAN+rVV10 levels on a fine mesh in VASP (40 atoms): 1,585 s on 32 vCPUs (Intel Xeon).", "PBEsol relaxation under constant forces in VASP, 3 runs (40 atoms): 646 to 1,203 s each on 32 vCPUs (AMD EPYC, Intel Xeon).", "PBEsol levels on a fine mesh in VASP, 2 runs (40 atoms): 540 to 713 s each on 32 vCPUs (AMD EPYC).", "LDA relaxation in VASP (40 atoms): 771 s on 32 vCPUs (AMD EPYC).", "LDA forces on displaced atoms in VASP, 2 runs (40 atoms): 280 to 956 s each on 32 vCPUs (AMD EPYC).", "LDA permittivity and Born charges by perturbation theory in VASP (40 atoms): 2,875 s on 32 vCPUs (Intel Xeon).", "LDA relaxation under constant forces in VASP, 2 runs (40 atoms): 549 to 1,139 s each on 32 vCPUs (AMD EPYC).", "LDA levels on a fine mesh in VASP (40 atoms): 774 s on 32 vCPUs (AMD EPYC).", "HSE06 single point in VASP, 3 runs (20 to 40 atoms): 371 to 869 s each on 32 vCPUs (AMD EPYC).", "dielectric-dependent hybrid single point in VASP (40 atoms): 833 s on 32 vCPUs (AMD EPYC).", "PBEsol relaxation in VASP, 6 runs (20 atoms): 125 to 316 s each on 16 vCPUs (AMD EPYC, Intel Xeon).", "PBEsol forces on displaced atoms in VASP, 4 runs (20 atoms): 767 to 1,289 s each on 16 vCPUs (AMD EPYC).", "r²SCAN+rVV10 relaxation in VASP, 3 runs (20 atoms): 293 to 1,237 s each on 16 vCPUs (AMD EPYC).", "PBEsol permittivity and Born charges by perturbation theory in VASP, 2 runs (20 atoms): 1,120 to 1,308 s each on 16 vCPUs (AMD EPYC, Intel Xeon).", "r²SCAN+rVV10 forces on displaced atoms in VASP, 5 runs (20 atoms): 593 to 859 s each on 16 vCPUs (AMD EPYC).", "LDA relaxation in VASP, 2 runs (20 atoms): 174 to 856 s each on 16 vCPUs (AMD EPYC, Intel Xeon).", "LDA forces on displaced atoms in VASP, 3 runs (20 atoms): 135 to 547 s each on 16 vCPUs (AMD EPYC).", "PBEsol levels on a fine mesh in VASP, 2 runs (20 atoms): 176 to 291 s each on 16 vCPUs (AMD EPYC)."]}